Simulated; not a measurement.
{"series": "Hf0.25Zr0.75O2 with 2n Gd on cation sites and n anion vacancies, in a cell of 32 formula units, stress-free", "what_changes": "the number n", "about": "These values are gathered from the members' own records, and the series may have further members that aren't given here. A pair of members is compared in the methods that have both. The methods disagree on it if two put it in opposite orders, each by more than any stated margin, and it's otherwise too close to tell if one is within that margin. Signs are counted likewise. A percentage is null where the mean size is within the margin. Agreement between methods doesn't show that they're right.", "quantities": [{"quantity": "the monoclinic (P2₁/c) phase's energy over the polar phase's, in meV per formula unit"}, {"quantity": "the tetragonal (P4₂/nmc) phase's energy over the polar phase's, in meV per formula unit"}, {"quantity": "the polar phase's gap, in eV", "methods_and_checks": ["DFT, from structures that the learned potential PET-MAD proposed. Each semilocal functional has its own relaxations, and any other method is a single point on those of r²SCAN+rVV10. The gap counts a defect's level. The nearest checks against measurements follow. The HSE06 gap, against a film of Hf0.5Zr0.5O2: 6% too high on 1 value (mark 10%). This met our marks."], "agreement": {"margin": 0.03, "all methods": {"on_each_pair's_order": {"agree": 3, "disagree": 0}}, "r²SCAN against r²SCAN+rVV10": {"on_each_pair's_order": {"agree": 3, "disagree": 0}, "mean_difference": 0.02, "mean_absolute_difference_as_percent_of_the_mean_size": 0.6}, "PBEsol against r²SCAN+rVV10": {"on_each_pair's_order": {"agree": 3, "disagree": 0}, "mean_difference": -0.483, "mean_absolute_difference_as_percent_of_the_mean_size": 11.7}, "HSE06 against r²SCAN+rVV10": {"on_each_pair's_order": {"agree": 3, "disagree": 0}, "mean_difference": 1.11, "mean_absolute_difference_as_percent_of_the_mean_size": 26.8}, "LDA against r²SCAN+rVV10": {"on_each_pair's_order": {"agree": 1, "disagree": 0}, "mean_difference": -0.475, "mean_absolute_difference_as_percent_of_the_mean_size": 11.5}}}, {"quantity": "the barrier to uniform reversal by the tetragonal structure, in meV per formula unit"}, {"quantity": "the barrier to uniform reversal across the cation planes, in meV per formula unit"}, {"quantity": "the barrier on the lowest free path found, in meV per formula unit"}, {"quantity": "the polarisation that reverses by the tetragonal structure, in μC/cm²", "methods_and_checks": ["DFT, from structures that the learned potential PET-MAD proposed. Each semilocal functional has its own relaxations, and any other method is a single point on those of r²SCAN+rVV10. The nearest checks against measurements follow, for r²SCAN+rVV10. The polarisation by the tetragonal route, against spontaneous ones inferred from Y-doped HfO2 films: 12% off on 3 values (mark 20%). This met our marks. That polarisation, against √3 times the remanent one of (111) HfO2 films with Ce, Y or Zr: 2.1 times as large on 5 values (mark 20%); the changes are 46% off; 2 of 2 go the right way. This missed our marks. A remanent value counts only the part of a film that is polar and switches."], "agreement": {"margin": 0.3, "all methods": {"on_each_pair's_order": {"agree": 1, "disagree": 0}}, "r²SCAN against r²SCAN+rVV10": {"on_each_pair's_order": {"agree": 1, "disagree": 0}, "mean_difference": -1.85, "mean_absolute_difference_as_percent_of_the_mean_size": 3.6}, "PBEsol against r²SCAN+rVV10": {"on_each_pair's_order": {"agree": 1, "disagree": 0}, "mean_difference": 0.65, "mean_absolute_difference_as_percent_of_the_mean_size": 1.3}, "LDA against r²SCAN+rVV10": {"on_each_pair's_order": {"agree": 1, "disagree": 0}, "mean_difference": 2.55, "mean_absolute_difference_as_percent_of_the_mean_size": 5.0}}}, {"quantity": "the polarisation that reverses across the cation planes, in μC/cm²", "methods_and_checks": ["DFT, from structures that the learned potential PET-MAD proposed. Each semilocal functional has its own relaxations, and any other method is a single point on those of r²SCAN+rVV10. The nearest checks against measurements follow, for r²SCAN+rVV10. The polarisation by the tetragonal route, against spontaneous ones inferred from Y-doped HfO2 films: 12% off on 3 values (mark 20%). This met our marks. That polarisation, against √3 times the remanent one of (111) HfO2 films with Ce, Y or Zr: 2.1 times as large on 5 values (mark 20%); the changes are 46% off; 2 of 2 go the right way. This missed our marks. A remanent value counts only the part of a film that is polar and switches."], "agreement": {"margin": 0.3, "all methods": {"on_each_pair's_order": {"agree": 1, "disagree": 0}}, "r²SCAN against r²SCAN+rVV10": {"on_each_pair's_order": {"agree": 1, "disagree": 0}, "mean_difference": 1.35, "mean_absolute_difference_as_percent_of_the_mean_size": 2.0}, "PBEsol against r²SCAN+rVV10": {"on_each_pair's_order": {"agree": 1, "disagree": 0}, "mean_difference": -0.1, "mean_absolute_difference_as_percent_of_the_mean_size": 0.3}, "LDA against r²SCAN+rVV10": {"on_each_pair's_order": {"agree": 1, "disagree": 0}, "mean_difference": -0.15, "mean_absolute_difference_as_percent_of_the_mean_size": 0.5}}}]}